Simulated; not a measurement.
{"formula": "MgAg2Cd", "space_group": "Fm-3m", "property": "Bader charges", "method": {"name": "r²SCAN, with Bader's analysis of the density", "program": "our DFT code", "known_error": "In our tests on over 100 crystals, our DFT code's and VASP's mean charges of an element differed by 0.01 e in the median, and by about 0.3 e at most, in perchlorates, where our DFT code's match a calculation with all the electrons."}, "notes": ["A Bader charge is not an oxidation state: in a salt it's usually smaller, and in an alloy it also counts how the atoms share the space.", "Our own script averages the atoms' charges, and gives any maximum of the density on a bond between two like atoms of a non-metal or metalloid to those atoms.", "Electrons between the atoms, as in an electride, count as an atom's unless the density has a maximum there."], "caution": "The crystal's structure or ground state is in some doubt; see the notes after the results.", "structure": {"cell": {"a": 6.64}, "sites": [["Mg", "4a", 0, 0, 0], ["Ag", "8c", 0.25, 0.25, 0.25], ["Cd", "4b", 0.5, 0.5, 0.5]], "relaxed_in": "r²SCAN", "starting_structure": "a measured one from the Crystallography Open Database"}, "values": {"mean_charges_e": {"Mg": 1.57, "Ag": -0.79, "Cd": 0.01}, "mean_basin_volumes_Å3": {"Mg": 6.3, "Ag": 23.6, "Cd": 19.6}}, "ground_state": {"method": "r²SCAN", "program": "our DFT code", "energy_above_hull_meV_per_atom": 0, "magnetic_order": "none"}, "notes_on_the_results": {"notes": ["The remaining notes are on the crystal's structure and ground state.", "Learned potentials relaxed some other structures of this formula and put them higher, and DFT didn't calculate them, so one may still be lower."]}, "run_times": {"this_property": ["Our DFT code, r²SCAN single point with Bader charges (4 atoms, 14×14×14 k-mesh): 8 s on 4 vCPUs (AMD EPYC)."]}}